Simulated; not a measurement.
{"formula": "FrCo(SO4)2", "space_group": "P-1", "property": "Bader charges", "method": {"name": "r²SCAN+U (U = 2.3 eV on Co), with Bader's analysis of the density", "program": "our DFT code", "known_error": "In our tests on over 100 crystals, our DFT code's and VASP's mean charges of an element differed by 0.01 e in the median, and by about 0.3 e at most, in perchlorates, where our DFT code's match a calculation with all the electrons."}, "notes": ["Sites are numbered by element in the order of the structure's list, and are given only where an element's atoms differ by 0.05 e or more.", "A Bader charge is not an oxidation state: in a salt it's usually smaller, and in an alloy it also counts how the atoms share the space.", "Our own script averages the atoms' charges, and gives any maximum of the density on a bond between two like atoms of a non-metal or metalloid to those atoms.", "The values leave out spin–orbit coupling.", "The remaining notes are on the crystal's structure and ground state.", "Nearly all the compounds of Fr from which the hull is built are copies of like elements' compounds, so a missing competing phase is likelier than usual.", "In our tests on oxides, the gap in r²SCAN with a U missed measured ones by 0.5 eV on average, and was about as often too wide as too narrow.", "r²SCAN+U can choose the wrong magnetic order, or give one to a crystal that really has none.", "With a U, an order of the d orbitals can distort a crystal far more than it really does."], "structure": {"cell": {"a": 4.838, "b": 4.863, "c": 9.103, "alpha": 89.06, "beta": 88.93, "gamma": 60.9}, "sites": [["Fr", "1a", 0, 0, 0], ["Co", "1b", 0, 0, 0.5], ["S", "2i", 0.3292, 0.3411, 0.3172], ["O", "2i", 0.0638, 0.6438, 0.3689], ["O", "2i", 0.2804, 0.076, 0.3746], ["O", "2i", 0.3313, 0.3339, 0.1574], ["O", "2i", 0.3661, 0.7029, 0.629]], "relaxed_in": "r²SCAN+U (U = 2.3 eV on Co)", "starting_structure": "a guess, made by putting other elements into another crystal's structure, with its cell estimated from like compounds, by learned potentials and a fit to DFT's volumes"}, "values": {"mean_charges_e": {"Fr": 0.95, "Co": 1.9, "S": 4.1, "O": -1.38}, "charges_of_unlike_sites_e": {"O1": -1.37, "O2": -1.33, "O3": -1.43, "O4": -1.39}, "mean_basin_volumes_Å3": {"Fr": 40.9, "Co": 7.6, "S": 3.5, "O": 15.5}}, "ground_state": {"method": "r²SCAN+U", "program": "our DFT code", "energy_above_hull_meV_per_atom": 5, "magnetic_order": "antiferromagnetic", "kind_of_order_is_decided_in_this_method": false}, "notes_on_the_results": {"notes": ["The basins leave out 4% of the cell, where the density is under 0.001 electrons per bohr³.", "The remaining notes are on the crystal's structure and ground state.", "The crystal's relaxation began in space group P-3 with 12 atoms in the primitive cell, and didn't keep that symmetry."]}, "run_times": {"this_property": ["Our DFT code, r²SCAN+U single point with Bader charges (24 atoms, 96 k-points, spin-polarised): 2.0 min on 16 vCPUs (Intel Xeon)."]}}